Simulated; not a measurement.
{"formula": "Ni2Cu2Zn3", "space_group": "Cmmm", "property": "relaxed structure and formation energy", "method": {"name": "r²SCAN", "program": "dft", "known_error": "On alloys and other crystals with few anions or none in our tests, it missed measured formation enthalpies by 0.05 eV per atom and volumes by 1.5% on average. Its competing phases and elements may have used any of our builds. Put on one zero, their energies agreed within 0.13 meV per atom in nine of ten, but about one magnetic run in fifty ended in another state."}, "notes": ["A learned potential took the relaxation's first steps, and DFT finished it. No distortion of lower symmetry was looked for, except any that an order of spins or orbitals brings, so the crystal may be unstable against one.", "The hull is built from a list of measured and predicted phases of these elements, in the same method. Most of those were relaxed by a learned potential and then loosely by DFT, which in a few left the potential's cell as it was.", "In our tests the cohesive energies of 22 transition metals missed by 0.4 eV per atom on average, and a compound carries its elements' errors in proportion.", "The states at the Fermi level are averaged over about 0.1 eV.", "A label such as Zn1 counts that element's sites, in the structure's order.", "The formation energy is relative to ferromagnetic fcc Ni, fcc Cu and hcp Zn.", "Our list of phases has no other structure of this formula, so none was compared."], "structure": {"cell": {"a": 3.553, "b": 18.396, "c": 2.572}, "sites": [["Ni", "4i", 0, 0.0694, 0], ["Cu", "4i", 0, 0.2069, 0], ["Zn", "2c", 0.5, 0, 0.5], ["Zn", "4j", 0, 0.3582, 0.5]], "relaxed_in": "r²SCAN", "before_relaxation": {"source": "a calculated one from the Alexandria database", "space_group": "Cmmm", "cell": {"a": 3.624, "b": 18.606, "c": 2.603}, "sites": [["Ni", "4i", 0, 0.0695, 0], ["Cu", "4i", 0, 0.2068, 0], ["Zn", "2c", 0.5, 0, 0.5], ["Zn", "4j", 0, 0.3581, 0.5]]}}, "values": {"formation_energy_eV_per_atom": -0.11, "energy_above_hull_meV_per_atom": 72, "cohesive_energy_eV_per_atom": 3.18, "band_gap_eV": 0.0, "states_at_fermi_level_per_eV_per_atom": 0.33, "unenhanced_sommerfeld_coefficient_mJ_per_K2_per_mol_of_atoms": 0.77, "density_g_per_cm3": 8.71, "volume_Å3_per_atom": 12.01, "magnetic_order": "none", "dimensions_of_bonding": 3, "is_polar": false, "nearest_neighbours_Å": {"Cu–Cu": 2.38, "Cu–Zn": 2.5, "Ni–Cu": 2.53, "Ni–Zn": 2.54}, "neighbours": {"Ni": "1 Cu at 2.53 Å, 8 Zn (4 at 2.54 and 4 at 2.57 Å) and 3 Ni (1 at 2.55 and 2 at 2.57 Å) [cuboctahedron]", "Cu": "4 Cu (2 at 2.38 and 2 at 2.57 Å), 6 Zn (4 at 2.50 and 2 at 3.07 Å) and 1 Ni at 2.53 Å", "Zn1": "8 Ni at 2.54 Å and 4 Zn (2 at 2.57 and 2 at 2.61 Å) [cuboctahedron]", "Zn2": "6 Cu (4 at 2.50 and 2 at 3.07 Å), 4 Ni at 2.57 Å and 3 Zn (2 at 2.57 and 1 at 2.61 Å)"}, "lowest_mixture_of_other_formulas": [{"formula": "NiZn", "space_group": "P4/mmm", "share_of_atoms": 0.571, "formation_energy_eV_per_atom": -0.254, "structure_is_from": "the Materials Project"}, {"formula": "Cu3Zn", "space_group": "Pm-3m", "share_of_atoms": 0.331, "formation_energy_eV_per_atom": -0.076, "structure_is_by_analogy": true}, {"formula": "Cu5Zn8", "space_group": "I-43m", "share_of_atoms": 0.098, "formation_energy_eV_per_atom": -0.126, "structure_is_from": "the Materials Project"}], "energy_above_that_mixture_meV_per_atom": 72}, "notes_on_the_results": {"notes": ["No lower state came from starting with parallel spins."]}, "run_times": {"relaxation_and_ground_state": ["The learned potential PET-OMat, first guess at the structure, which DFT may not use (7 atoms): 12 s on 4 vCPUs (AMD EPYC).", "r²SCAN single point, 5 runs (7 atoms): from 6 s (360 k-points, light settings) to 16 s (360 k-points, spin-polarised, light settings) on 4 vCPUs (AMD EPYC), summing to 57 s.", "r²SCAN relaxation (7 atoms, 392 k-points, 7 steps): 24 s on 4 vCPUs (AMD EPYC).", "r²SCAN relaxation (7 atoms, 1,040 k-points, 6 steps): 15 s on 16 vCPUs (AMD EPYC).", "r²SCAN single point with band energies (7 atoms, 576 k-points, bands at 431 k-points): 13 s on 16 vCPUs (AMD EPYC).", "Together these used 14 vCPU-minutes."]}}